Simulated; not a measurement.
{"formula": "Na5Nd4Si4O16F", "space_group": "I-4", "property": "point defect", "of": {"defect": "Al on Si's site"}, "method": {"name": "r²SCAN supercell at one k-point, searched from several starting structures in PBEsol, corrected for its size, and set against HSE06's band edges", "program": "VASP 6.6.1, with our DFT code for the band edges and the permittivity, and pydefect 0.10.1 for the correction", "known_error": "Twenty-four acceptors' levels were 0.26 eV from measured ones on average, and mostly too deep; formation energies were 0.5 eV off for Schottky and Frenkel pairs, nearly all in halides, and a like calculation of neutral oxygen vacancies was 0.8 eV off."}, "notes": ["Charges from +1 to −1 were calculated, in a supercell of 90 atoms whose images lie 11.8 Å apart. There, at one mean-value k-point, away from Γ, VASP relaxed eight defect structures with PBEsol, and then, with r²SCAN, the best at each charge that the defect held. A relaxation stops, often at its first step in the second functional, once it is predicted to gain under 4 meV more in the first or 8 meV in the second, and that gain is counted. One that runs out of steps may have up to 50 meV left. The size correction (after Kumagai and Oba) uses a static permittivity of 10.3 to 16.3 by axis.", "Aligned by the mean electrostatic potential, HSE06's valence-band top lies 0.79 eV below r²SCAN's, and its conduction-band bottom 0.16 eV above r²SCAN's, whose gap is 5.38 eV with the supercell's settings. The 4f electrons of Nd are held in the core, so any band edge, level or trapping that they would bring is left out. Unless it is said below, a deep level stays put while those edges move, so its depth changes by that edge's shift.", "The remaining notes are on the crystal's structure and ground state.", "Nd is calculated as trivalent, with its 4f electrons held in the core, so their moment and levels are left out. Its PAW file is pslibrary's, regenerated with an added f projector that was set by agreement with VASP.", "The gap in r²SCAN is usually too narrow, but the 4f levels that are left out, above all Pr's and Tb's, can really lie inside a wide gap, and make the real one narrower still."], "caution": "Some of these results are doubtful; see the notes after them.", "values": {"host_band_gap_eV": 6.32, "stable_charges": [0, -1], "transition_levels": [{"charges": "0/-1", "above_valence_band_eV": 1.33, "below_conduction_band_eV": 5.0}], "formation_energy_with_fermi_level_at_valence_band_top_eV": {"0": 1.9, "-1": 3.23}, "formation_energy_with_fermi_level_in_mid_gap_eV": 0.07, "growth_for_these_energies": {"favours_the_defect": "most", "chemical_potentials_from_elements_at_0_K_eV": {"Al": -7.2, "Si": -8.34}, "in_equilibrium_with": ["O₂ gas at 1000 K and 1 bar", "solid NaF from the Materials Project", "solid Nd₂O₃ from the Materials Project", "solid NdAlO₃ from the Materials Project", "solid Na₄SiO₄ from the Materials Project"]}, "unpaired_electrons": {"0": 1, "-1": 0}, "capture_of_a_carrier": {"charge_before": 0, "captures": "electron", "zero_phonon_line_eV": 5.0, "relaxation_energy_eV": 1.13, "mean_phonon_energy_meV": 58, "huang_rhys_factor": 19.5, "classical_barrier_to_nonradiative_capture_eV": 3.31, "emission_peak_if_radiative_eV": 3.87, "emission_width_at_300_K_eV": 0.67}}, "structure": {"cell": {"a": 11.922, "c": 5.483}, "sites": [["Na", "2a", 0, 0, 0], ["Na", "8g", 0.0887, 0.3944, 0.4849], ["Nd", "8g", 0.1171, 0.8159, 0.4788], ["Si", "8g", 0.1016, 0.2476, 0.9905], ["O", "8g", 0.0362, 0.2155, 0.7396], ["O", "8g", 0.0464, 0.184, 0.2231], ["O", "8g", 0.106, 0.3835, 0.0293], ["O", "8g", 0.2021, 0.7697, 0.0532], ["F", "2b", 0, 0, 0.5]], "relaxed_in": "r²SCAN", "starting_structure": "a calculated one from the Materials Project"}, "ground_state": {"method": "r²SCAN", "program": "our DFT code", "energy_above_hull_meV_per_atom": 0, "magnetic_order_without_4f_moments": "none"}, "notes_on_the_results": {"notes": ["At a charge of −1, it has 4 O at 1.73 to 1.77 Å, where Si had 4 O at 1.63 Å. At a charge of 0, with one unpaired electron and 62% of the atoms' spin on one O, it has 4 O at 1.72 to 1.83 Å, where Si had 4 O at 1.63 Å.", "At a charge of 0 the defect can capture an electron from the conduction-band bottom, which frees 5.00 eV. The atoms then move, by 2.9 amu^½ Å in mass-weighted distance, and give 1.13 eV to phonons, so the emission peaks at 3.87 eV. Of that relaxation, 0.44 eV is the correction for the cell's size, mostly for the ions' polarisation beyond it. The motion and its forces are only those within the cell. By the forces that set off that motion, the phonons' mean energy is 58 meV, and so the Huang–Rhys factor is 20. That makes the band 0.60 eV wide at half its height in the cold, and 0.67 eV at 300 K. The two states' parabolas cross 3.3 eV up, which is the classical barrier to capture without light. Any error in HSE06's gap passes into these energies. Stiff modes rule the phonons' mean energy, so the Huang–Rhys factor is a lower bound. In our tests in GaN, this method's emission peaks were 0.15 to 0.9 eV too low.", "At a charge of +1 at least one starting structure didn't settle, or rearranged the whole cell, and is left out.", "With the Fermi level at the valence-band top, the formation energy is 3.11 eV at a charge of +1. By these runs that charge is never stable, and in a larger cell the defect may not keep it.", "F₂ and O₂ are taken as no richer than at 1000 K and 1 bar, and all else is at 0 K. With the Fermi level less than 3.09 eV below the conduction-band bottom its energy is below zero, so it would form until it had pushed the Fermi level back.", "Only the nearest neighbours are listed, so longer bonds may be left out. HSE06 often makes so wide a gap too narrow, by a few tenths of an eV or, in the widest, by over 2 eV, so levels may lie further from one edge or both than is given, and one just inside the true gap may be missed. The edges' error also passes into the formation energies of charged states, and of those with a shallow or localised carrier."]}, "run_times": {"this_property": ["Our DFT code, r²SCAN single point (30 atoms, 24 k-points): 17 s on 4 vCPUs (AMD EPYC).", "Our DFT code, HSE06 single point with band energies (30 atoms, 24 k-points, bands at 1 k-point): 2.0 min on 16 vCPUs (AMD EPYC).", "Our DFT code, r²SCAN single point with band energies (30 atoms, 81 k-points, bands at 4 k-points): 13 s on 16 vCPUs (AMD EPYC).", "Our DFT code, r²SCAN DFPT Γ-point phonons, permittivity and Born charges with their ground state (30 atoms, 24 k-points): 16 min on 16 vCPUs (AMD EPYC).", "pydefect, finite-size charge corrections, 11 runs: 2 to 3 s each on 4 vCPUs (AMD EPYC), summing to 25 s.", "Its runs, timed or not, include those on the perfect crystal, and any on an element, but not those behind its hull of competing phases."]}}